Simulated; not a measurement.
{"formula": "TiFeCuAl", "space_group": "F-43m", "property": "Bader charges", "method": {"name": "r²SCAN, with Bader's analysis of the density", "program": "our DFT code", "known_error": "In our tests on over 100 crystals, our DFT code's and VASP's mean charges of an element differed by 0.01 e in the median, and by about 0.3 e at most, in perchlorates, where our DFT code's match a calculation with all the electrons."}, "notes": ["A Bader charge is not an oxidation state: in a salt it's usually smaller, and in an alloy it also counts how the atoms share the space.", "Our own script averages the atoms' charges, and gives any maximum of the density on a bond between two like atoms of a non-metal or metalloid to those atoms.", "Electrons between the atoms, as in an electride, count as an atom's unless the density has a maximum there.", "The remaining notes are on the crystal's structure and ground state.", "r²SCAN puts the magnetic metals Cr, Fe and Co too low in energy beside many of their compounds, so one that has been made can seem unstable, most of all where that element is among its competing phases.", "r²SCAN can give a metal moments that are too large, or that the real one lacks, and can choose the wrong order."], "caution": "The crystal's structure or ground state is in some doubt; see the notes after the results.", "structure": {"cell": {"a": 5.948}, "sites": [["Ti", "4a", 0, 0, 0], ["Fe", "4c", 0.25, 0.25, 0.25], ["Cu", "4d", 0.75, 0.75, 0.75], ["Al", "4b", 0.5, 0.5, 0.5]], "relaxed_in": "r²SCAN", "starting_structure": "a calculated one from the Open Quantum Materials Database"}, "values": {"mean_charges_e": {"Ti": 1.3, "Fe": -1.34, "Cu": -1.25, "Al": 1.3}, "mean_basin_volumes_Å3": {"Ti": 9.9, "Fe": 17.6, "Cu": 16.6, "Al": 8.5}}, "ground_state": {"method": "r²SCAN", "program": "our DFT code", "energy_above_hull_meV_per_atom": 31, "magnetic_order": "antiferromagnetic"}, "notes_on_the_results": {"notes": ["The remaining notes are on the crystal's structure and ground state.", "In its magnetic order, a distortion strains the crystal by up to 0.3%, which is averaged out in the structure that is given."]}, "run_times": {"this_property": ["Our DFT code, r²SCAN single point with Bader charges (8 atoms, 810 k-points, spin-polarised): 3.4 min on 4 vCPUs (Intel Xeon)."]}}